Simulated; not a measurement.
{"property": "core-level binding energies and their shifts (XPS)", "surface": "hydroxylated rutile SnO₂(110), with 4.7 terminal OH and 4.7 bridging OH per nm²", "species": "What this step leaves on the surface.", "step": "First ligand exchange, on hydroxylated rutile SnO₂(110), with 4.7 terminal OH and 4.7 bridging OH per nm²: TiCl₄ binds at O–H and loses Cl as HCl", "equation": "O–H* + TiCl₄ → O–TiCl₃* + HCl", "notation": "A star marks what is bound to the surface.", "molecules": ["TiCl₄, titanium tetrachloride", "HCl, hydrogen chloride"], "structure_from": "r²SCAN+rVV10 in our DFT code relaxed it, after a search with a learned potential. In that functional the step's energy is -0.51 eV, where a negative one is downhill. That doesn't show that the step occurs, and the product may have lower forms.", "series": ["Core levels after a step on several surfaces: TiCl₄ binds at X–H and loses Cl as HCl, changing the surface", "Core levels after a step on hydroxylated rutile SnO₂(110), with 4.7 terminal OH and 4.7 bridging OH per nm²: MCl₄ binds at O–H and loses Cl as HCl, changing the central atom M", "Core levels after a step on hydroxylated rutile SnO₂(110), with 4.7 terminal OH and 4.7 bridging OH per nm²: TiL₄ binds at O–H and loses L as HL, changing the ligand L"], "slab": "The slab was cut from the bulk crystal, with 4 trilayers, of which the lowest 2 are held. Water was split on it, at places that were sought with the learned potential PET-MAD and ranked in r²SCAN+rVV10. Its back has the same ending, which is held too. Here its cell has 108 O, 48 Sn, 23 H, Ti and 3 Cl in all, on 1.29 nm², which makes 0.78 of the added species per nm². Binding on this face changes with the number of layers. On the bare slab, split water is bound about 0.1 eV (6%) more weakly than with five or six.", "definition": "A binding energy is the energy that takes one electron out of that atom's core shell, with the other electrons relaxed and the nuclei held, as in the main line of an X-ray photoelectron spectrum (XPS). It counts from the clean face's vacuum level, with the substrate's own lines held where they are on the clean face, as spectra are aligned in practice. A measured spectrum counts from the sample's Fermi level, and so lies several eV lower, so it's the distances between the lines here, the substrate's included, that compare with one. A shift is this line less the other, so that a positive one is a higher binding energy. Its initial-state part is the change in the depth of the shell's Kohn–Sham level without a hole, and its final-state part is the rest, which is negative where the hole is better screened. Satellites, multiplets and vibrations are left out.", "method": "Plane-wave PAW DFT in VASP 6.6.1, in r²SCAN, HSE06 and PBEsol, all on that one structure, with a cutoff of 450 eV, real-space projectors, Gaussian smearing of 0.05 eV, the Γ point, and the Coulomb kernel cut off across the vacuum. The PAW files are O, Sn_d, H, Ti_sv and Cl_GW. Each energy is the difference of two self-consistent total energies, with and without the hole (ΔSCF). The hole is spherical and has no spin, and the rest of the core is frozen. The runs have no spin. The electron leaves the slab. Our own classical correction turns the thin slab, with a hole in every cell, into a thick solid with one hole. It treats the hole as a charge in a layered dielectric (after Komsa and Pasquarello, Phys. Rev. Lett. 110, 095505, 2013), whose permittivity is the slab's own answer to a field in r²SCAN. With a hole the bands' fillings are held, with few or no empty bands, so VASP's warnings of too few bands and of their order are expected. The energy is minimised until a step gains under 3 meV, or for at most 16 steps (twice, if those still gain over 30), in PBEsol from the ground state's orbitals, and then in each other functional from the last one's. That aims at the state which grows out of the ground state, though where the hole pulls an empty level down, electrons can drift into it. Charges are Bader's, from critic2, and count the hole's own. They're only a rough guide to a shift, since a hole makes its atom's basin swell, and the border between two atoms of one element moves easily. So a species' gain of Bader electrons overstates what the hole draws from the slab, most of all where its atom is bonded to the surface. A bond here is a distance within about 0.4 Å of the sum of two covalent radii.", "scale": "The calculation gives only differences, so each functional is made to match one measured line of each element, which no shift depends on: Ti 2p3/2 at 453.8 eV from the Fermi level in titanium (as given by the X-Ray Data Booklet), with HSE06 made to match r²SCAN on TiCl4 gas instead; Cl 2p3/2 at 207.39 eV in HCl gas (as given by Beach, 1985); O 1s at 539.9 eV in H2O gas (as given by Ozaki et al., 2016); Sn 3d5/2 at 484.9 eV from the Fermi level in white tin (as given by the X-Ray Data Booklet), with HSE06 made to match r²SCAN on SnMe4 gas instead. ", "known_errors": "Our lab check was on OH, water and small molecules on oxides, half of them on TiO₂. r²SCAN missed 14 measured shifts between two lines of one element in one sample by 0.30 eV on average, or 11% of their mean size (HSE06 by 0.31 eV and PBEsol by 0.29 eV), and by 1.1 at most, and had the right sign in 14 of the 14 of 0.2 eV or more. It missed 4 distances between lines of unlike elements by 0.34 eV on average, or 0.16% (HSE06 by 0.26 eV and PBEsol by 0.53 eV), and by 0.5 at most. That met our own marks. It had no case like this one, with such a species on this sort of substrate, so these values' errors may be larger. A transition metal's own line in a compound is less sure: r²SCAN missed 6 measured shifts of Ti, Cr, Fe and Co between gases by 0.45 eV on average, or 18% (HSE06 by 0.30 eV). The scale of Ti and Sn is set in a metallic crystal, and carries over to other materials less well. On such scales r²SCAN's binding energies of gases were off from measurements by -0.1 to +0.1 eV for Sn, -1.2 to -0.3 eV for Ti, -1.1 to -0.3 eV for Cr, +0.3 to +0.4 eV for Fe and +0.2 to +0.9 eV for Co (at most 0.3%), and no other element was tested. A distance between such a line and another element's has that error too, and shifts between like compounds should be surer. On the molecules by which we chose the PAW files, r²SCAN's shifts differed on average from those of all-electron PySCF, whose whole core relaxes, by 0.09 eV for Ti (3%; 3 molecules; 0.10 eV in the final-state part alone), 0.09 eV for Cl (3%; 7 molecules; 0.03 eV in the final-state part alone), 0.03 eV for O (2%; 8 molecules; 0.05 eV in the final-state part alone) and 0.03 eV for Sn (1%; 5 molecules; 0.17 eV in the final-state part alone). In tests on a few insulators and semiconductors, a line moved by 0.03 eV on average and 0.16 at most with the holes twice as far apart, at the same coverage (21 holes, in PBEsol); by 0.03 eV on average and 0.10 at most with a thicker slab (9 holes, in PBEsol); by 0.01 eV on average and 0.08 at most with a finer k-mesh (15 holes, in PBEsol); by 0.03 eV on average and 0.13 at most with a cutoff of 600 eV and exact projectors (9 holes, in r²SCAN). Between our thin slabs of one compound, the distance of the substrate's own lines from each other varies by up to about 0.4 eV (0.7 in SrTiO₃). No shift of a surface species from a free molecule was checked against measurements, and such a one also has the error of the face's vacuum level. The lines are for this coverage, and include the field of the species in the other cells. In three PBEsol tests outside metals, a quarter of the coverage moved a line by 0.14 to 0.37 eV, or 14 to 27% of the species' change to the vacuum level. A line also depends on its structure: bonds 0.02 Å shorter moved one molecule's Hf 4f by 0.22 eV.", "substrate": {"about": "Its own lines are of a hole on one atom near the clean slab's middle, which is only 7 Å under its outermost atoms, moved by their initial-state shifts to the mean of that element's atoms there.", "binding_energy_eV": {"Sn 3d5/2": {"r²SCAN": 492.1, "HSE06": 492.29, "PBEsol": 491.76}, "O 1s": {"r²SCAN": 536.0, "HSE06": 536.03, "PBEsol": 535.94}}, "electronic_permittivity_in_the_slab's_middle_in_r²SCAN": 3.9, "change_of_the_vacuum_level_from_the_clean_face's_in_r²SCAN_eV": 0.94}, "lines": [{"line": "Ti 2p3/2", "atom": "Ti1", "which_is": "Ti in Cl3Ti, bonded to 3 Cl, and to 2 O of the surface", "atoms_like_it_with_itself": 1, "bond_lengths_ang": {"Cl": [2.24, 2.24, 2.33], "surface O": [1.73, 2.21]}, "height_over_the_clean_face's_outermost_heavy_atom_ang": 1.4, "binding_energy_eV": {"r²SCAN": 462.8, "HSE06": 462.89, "PBEsol": 462.31}, "shifts": [{"from": "free TiCl4's Ti bonded to 4 Cl", "eV": {"r²SCAN": -2.15, "HSE06": -2.07, "PBEsol": -2.24}, "initial-state_part_in_r²SCAN_eV": -1.14, "final-state_part_in_r²SCAN_eV": -1.01}], "in_r²SCAN": {"bader_charge_without_and_with_the_hole_e": [2.12, 1.89], "species'_gain_of_bader_electrons_with_the_hole": 0.48, "correction_for_the_hole's_images_already_included_eV": 3.34}}, {"line": "Cl 2p3/2", "atom": "Cl2", "which_is": "Cl in Cl3Ti, bonded to Ti", "atoms_like_it_with_itself": 2, "bond_lengths_ang": {"Ti": [2.24]}, "height_over_the_clean_face's_outermost_heavy_atom_ang": 3.0, "binding_energy_eV": {"r²SCAN": 203.23, "HSE06": 203.28, "PBEsol": 203.2}, "shifts": [{"from": "free TiCl4's Cl bonded to Ti", "eV": {"r²SCAN": -2.79, "HSE06": -2.78, "PBEsol": -2.83}, "initial-state_part_in_r²SCAN_eV": -1.85, "final-state_part_in_r²SCAN_eV": -0.94}], "in_r²SCAN": {"bader_charge_without_and_with_the_hole_e": [-0.57, 0.09], "species'_gain_of_bader_electrons_with_the_hole": 0.22, "range_of_the_like_atoms'_initial-state_shifts_from_this_one_eV": [0.0, 0.13], "correction_for_the_hole's_images_already_included_eV": 3.48}}, {"line": "Cl 2p3/2", "atom": "Cl3", "which_is": "Cl in Cl3Ti, bonded to Ti", "atoms_like_it_with_itself": 1, "bond_lengths_ang": {"Ti": [2.33]}, "hydrogen_bonds": ["accepted from O, 2.49 Å from the H", "accepted from O, 2.16 Å from the H"], "height_over_the_clean_face's_outermost_heavy_atom_ang": 1.8, "binding_energy_eV": {"r²SCAN": 203.75, "HSE06": 203.8, "PBEsol": 203.7}, "shifts": [{"from": "free TiCl4's Cl bonded to Ti", "eV": {"r²SCAN": -2.28, "HSE06": -2.26, "PBEsol": -2.33}, "initial-state_part_in_r²SCAN_eV": -1.34, "final-state_part_in_r²SCAN_eV": -0.94}], "in_r²SCAN": {"bader_charge_without_and_with_the_hole_e": [-0.63, 0.06], "species'_gain_of_bader_electrons_with_the_hole": 0.19, "correction_for_the_hole's_images_already_included_eV": 3.37}}, {"line": "O 1s", "atom": "O4", "which_is": "surface O bonded to H and Sn, and to Ti of the species", "atoms_like_it_with_itself": 1, "bond_lengths_ang": {"H": [0.97], "Sn": [2.05], "species Ti": [2.21]}, "height_over_the_clean_face's_outermost_heavy_atom_ang": 0.1, "binding_energy_eV": {"r²SCAN": 536.91, "HSE06": 536.94, "PBEsol": 536.77}, "shifts": [{"from": "the substrate's own line", "eV": {"r²SCAN": 0.91, "HSE06": 0.91, "PBEsol": 0.83}, "initial-state_part_in_r²SCAN_eV": -0.05, "final-state_part_in_r²SCAN_eV": 0.96}], "in_r²SCAN": {"bader_charge_without_and_with_the_hole_e": [-1.29, -0.82], "correction_for_the_hole's_images_already_included_eV": 3.16}}, {"line": "O 1s", "atom": "O5", "which_is": "surface O bonded to Sn, and to Ti of the species", "atoms_like_it_with_itself": 1, "bond_lengths_ang": {"Sn": [2.01], "species Ti": [1.73]}, "height_over_the_clean_face's_outermost_heavy_atom_ang": 0.0, "binding_energy_eV": {"r²SCAN": 535.66, "HSE06": 535.67, "PBEsol": 535.64}, "shifts": [{"from": "the substrate's own line", "eV": {"r²SCAN": -0.34, "HSE06": -0.37, "PBEsol": -0.3}, "initial-state_part_in_r²SCAN_eV": -0.36, "final-state_part_in_r²SCAN_eV": 0.02}], "in_r²SCAN": {"bader_charge_without_and_with_the_hole_e": [-1.11, -0.7], "correction_for_the_hole's_images_already_included_eV": 3.25}}], "agreement_of_the_functionals": {"shifts_whose_sign_they_agree_on": 5, "shifts_whose_sign_they_disagree_on": 0, "their_mean_span": "0.09 eV, or 5% of the shifts' mean size"}, "clean_face's_top_atoms'_binding_energies_in_r²SCAN_eV": ["O bonded to H and Sn, 0.0 Å deep: 536.67", "O bonded to H and 2 Sn, 0.7 Å deep: 537.29", "O bonded to 3 Sn, 1.8 Å deep: 536.32", "O bonded to 3 Sn, 2.2 Å deep: 536.01", "O bonded to 3 Sn, 3.3 Å deep: 536.24"], "structure": {"about": "In Å, with z along the outward normal. The atoms with lines are numbered, and the rest of the species and the slab's nearest atoms follow.", "cell_ang": [[11.709, 0.0, 0.0], [4.018, 10.997, 0.0], [0.0, 0.0, 28.0]], "atoms": ["Ti1 0.00 0.00 0.00", "Cl2 1.24 0.95 1.61", "Cl3 -1.78 1.44 0.44", "O4 -1.51 -0.95 -1.30", "O5 0.86 0.63 -1.36", "Cl 0.44 -2.12 0.60", "H -1.97 -1.67 -0.85", "Sn 1.06 0.57 -3.36", "Sn -1.54 -1.23 -3.33", "H -3.09 1.16 -1.25", "H -0.65 2.87 -1.25", "H 3.08 2.25 -0.83", "O -1.00 0.76 -3.48", "O 0.52 -1.42 -3.32", "O 3.14 0.43 -3.21", "O 1.59 2.56 -3.48", "O -3.59 -1.07 -3.47", "O -2.11 -3.24 -3.19", "O -3.48 1.51 -2.08", "O -0.87 3.34 -2.07", "O 0.46 -4.13 -2.07", "O -4.47 -2.60 -1.37", "O 3.47 2.94 -1.38", "H 0.99 -4.86 -1.63"]}, "run_times": ["the ground state of a slab in VASP, in PBEsol and then r²SCAN and then HSE06, with its answer to a field (183 atoms): 5,636 s on 16 vCPUs (AMD EPYC).", "a core hole of a slab in VASP, in PBEsol and then r²SCAN and then HSE06, 5 runs (183 atoms): 3,972 to 4,738 s each on 16 vCPUs (AMD EPYC, Intel Xeon)."]}